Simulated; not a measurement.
{"formula": "Rb4AgI2Br", "space_group": "P2/m", "property": "orbital make-up of the electronic states", "method": {"name": "r²SCAN+rVV10, with Löwdin's projections of the states", "program": "our DFT code", "known_error": "In our tests on 61 crystals, our DFT code and VASP agreed within 0.05 eV on a centre and 1 point on a share nine times in ten, but another choice of orbitals often changes a share by 10 to 60% of itself, and typically moves a centre by 0.1 eV, or by 0.3 for an early metal's d and 0.7 for a metal's p."}, "notes": ["Our DFT code projects the states on free atoms' orbitals, made orthogonal by Löwdin's method, and our own script averages over energy, so counts and shares are approximate.", "A shell's centre is the mean energy of the middle 80% of its filled states, over all its element's atoms, and its marks are the means around their 10% and 90% points. Its count includes its share of the bonds, so a formally empty shell has one too.", "Energies are from the valence-band top, and states are counted down to −12 eV, or −17 for Rb 4p, I 5p and Br 4p. A shell may have gaps between its marks, so its centre is a mean and needn't be a level. Weight in a distant band can pull a mark far out, and the centre too.", "The shares of the highest filled and the lowest empty state are means over any states that are degenerate with them. Those within 0.3 eV can differ, since a flatter band nearby can outweigh that state.", "These states are calculated without spin–orbit coupling, which would split Br 4p, I 5p and Rb 4p.", "The remaining notes are on the crystal's structure and ground state.", "r²SCAN+rVV10 puts Cu's and Ag's filled d levels too high, so such a compound's gap is typically 1 to 2 eV too narrow, and can close."], "caution": "Some of these results are doubtful; see the notes after them.", "values": {"filled_shells": {"Rb 4p": {"electrons_per_atom": 6.0, "centre_eV": -11.11, "lower_mark_eV": -11.2, "upper_mark_eV": -11.0}, "Ag 4d": {"electrons_per_atom": 10.0, "centre_eV": -2.85, "lower_mark_eV": -2.9, "upper_mark_eV": -2.8}, "I 5p": {"electrons_per_atom": 5.7, "centre_eV": -2.16, "lower_mark_eV": -2.6, "upper_mark_eV": -1.9}, "Br 4p": {"electrons_per_atom": 5.8, "centre_eV": -2.69, "lower_mark_eV": -2.9, "upper_mark_eV": -2.4}}, "shares_within_0.3_eV_of_the_valence_band_top_percent": {"I 5p": 3, "Br 4p": 1, "the rest": 96}, "shares_within_0.3_eV_of_the_conduction_band_bottom_percent": {"I 5p": 3, "Br 4p": 1, "the rest": 97}, "shares_of_the_highest_filled_state_percent": {"I 5p": 2, "Br 4p": 1, "the rest": 97}, "shares_of_the_lowest_empty_state_percent": {"I 5p": 3, "the rest": 97}}, "structure": {"cell": {"a": 8.751, "b": 5.036, "c": 8.772, "beta": 109.28}, "sites": [["Rb", "2m", 0.2357, 0, 0.7403], ["Rb", "2n", 0.2398, 0.5, 0.2522], ["Ag", "1a", 0, 0, 0], ["I", "1e", 0.5, 0.5, 0], ["I", "1g", 0.5, 0, 0.5], ["Br", "1f", 0, 0.5, 0.5]], "relaxed_in": "r²SCAN+rVV10", "starting_structure": "a calculated one from the Alexandria database"}, "ground_state": {"method": "r²SCAN+rVV10", "program": "our DFT code", "energy_above_hull_meV_per_atom": 83, "magnetic_order": "none"}, "notes_on_the_results": {"notes": ["The highest energy at which Rb 4p holds most of the states is −10.90 eV, and the next band begins 7.90 eV above that.", "The rest of the states lies in shells that aren't named, such as most elements' outer s, or in no orbital, as between the atoms. At the valence-band top and conduction-band bottom it is so large that the named shells are a poor description. Most metals' empty p shells aren't projected on, so their neighbours' counts and shares take in part of that weight."]}, "run_times": {"this_property": ["Our DFT code, r²SCAN+rVV10 single point with density of states (8 atoms, 45 k-points, 539-point k-mesh for the density of states): 34 s on 16 vCPUs (Intel Xeon)."]}}